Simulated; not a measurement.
{"material": "amorphous SiO₂/largely crystalline HfO₂ with an oxide layer of 75% Ac and 25% Gd", "family": "dipole layers between amorphous silica and largely crystalline hafnia", "design": {"dopant": "Gd", "codopant": "Ac", "share": 75}, "added_cations_1e14_per_cm2": {"Ac": 5.44, "Gd": 1.81}, "method": "Learned potentials made this structure. NEP89 quenched the two films, and PET-MAD relaxed them, and then, with every mass set to 25 u, melted the middle of the stack at 5000 K, held it at 3200 K for 4.5 ps, cooled it to 1400 K in 9 ps and then to 100 K, and relaxed it. r²SCAN in VASP at 420 eV (PAW, Γ point, dipole correction) then relaxed it for up to 12 steps, towards 0.12 eV/Å. Atoms tagged 0 stayed where the potentials put them, and those tagged 2 moved as one body. A threshold shift is the vacuum step of a blank, which is the same stack with a layer of HfO₂, less this stack's. The learned potential is poor for open 4f shells, so it melted Y in place of Gd, and only the DFT relaxation tells the two apart. There Gd is trivalent, with its 4f electrons held in the core, so their levels are left out of the gap. Our DFT code has no PAW file of Eu, Gd or Yb with 4f in the core, so VASP calculated these cells. The undoped ones are our DFT code's.", "check_against_measurements": "This method missed its check: for six elements, differences between mean shifts were 0.32 V off, where 0.25 was allowed and predicting no change gives 0.44. That supports a large change's direction, and not its size. The other quantities are unchecked. No measured shift was compared for Ac. Measured with Gd alone, in other stacks: about −0.35 V from a cap of unknown dose, though +0.11 V without the gate's silicon overlayer (Caraveo-Frescas et al., Applied Physics Letters, 2012).", "limits": "There is no silicon channel, gate metal or fixed charge, and the layer was put at the interface by hand. The potentials have no explicit long-range electrostatics. PET-MAD's energies favour large dipoles more than r²SCAN's do, so it probably exaggerates differences between layers. The slab's free faces can set its gap. The melt's height is fixed by an assumed volume for each oxide, which the added thickness mostly repeats.", "note": "This is one small glass. Its step scatters from glass to glass by 0.6 to 1.2 V, depending on the layer, so only the mean of many is a prediction. A state's shares are of its weight inside VASP's PAW spheres, and another division would give other shares.", "zero_of_the_shifts": "The blank only adds HfO₂ to HfO₂, which should shift nothing, yet its vacuum step lies 0.26 ± 0.05 V from that of the stack with no layer, for an unknown cause. So the zero of these shifts is unsure by about that much, and those from the blank were mostly more negative than the measured ones.", "threshold_shift_of_all_cells_V": {"mean": -0.62, "standard_error": 0.065, "cells": 128, "mean_from_the_stack_with_no_layer": -0.355}, "r2SCAN": {"vacuum_step_hafnia_less_silica_eV": -1.2, "slab_gap_eV": 4.235, "highest_filled_state_shares": {"Si": 0.0, "O": 0.88, "Hf": 0.05, "Ac": 0.06, "Gd": 0.01}, "lowest_empty_state_shares": {"Si": 0.0, "O": 0.14, "Hf": 0.86, "Ac": 0.0, "Gd": 0.0}, "threshold_shift_V": -0.732, "largest_force_left_eV_per_angstrom": 0.157, "dopants": {"Ac": {"effective_coordination_number": 6.19, "oxygen_bond_angstrom": 2.556, "share_of_its_oxygens_on_Si": 0.38, "share_of_its_oxygens_on_Hf": 0.59}, "Gd": {"effective_coordination_number": 5.14, "oxygen_bond_angstrom": 2.289, "share_of_its_oxygens_on_Si": 0.1, "share_of_its_oxygens_on_Hf": 0.8}}, "Si_O_Si_bridges": 45, "oxygens_on_one_Si": 6, "O_O_bonds": 0}, "structure_from_the_learned_potentials": {"cell_angstrom": [10.5, 10.5, 30.0], "elements": "Si O O O O Si Si O O O Si O Si O O Si Si O Si Si O O O O O O O Si O O Si O O O O O O O Si O Si Si O O Si O Si O O O O Si O O O O Si O O O Si O O Si O O Si O O Si Si Si O Hf Hf O O O O O O O O Hf O Hf O O O O O Hf O Hf O Hf O O O O O Hf Hf O O Hf Hf O O O O O Hf Hf O O O O Hf Hf O O O O Hf Hf O O O O Hf Hf O O Hf Hf O Hf Hf O O O Hf O O Ac O O O O O Ac Gd O Ac O O O Gd Ac Ac O O Ac", "tags": "00000101101101110010101010110010110000110110010101101101111000011010010022122212111111222121212112212111221211122211112212211211122222211221221111111111111111111111", "positions_angstrom": [[2.89, 8.423, 6.016], [7.888, 6.806, 6.364], [8.286, 2.009, 7.342], [9.665, 8.575, 5.868], [4.387, 8.602, 5.44], [9.416, 1.541, 12.826], [6.776, 9.222, 8.897], [4.168, 3.292, 10.081], [0.344, 5.07, 13.09], [8.072, 8.752, 8.033], [0.82, 9.503, 13.408], [0.242, 5.291, 10.418], [1.938, 3.24, 7.083], [7.26, 0.002, 9.766], [8.346, 6.252, 13.937], [9.366, 6.053, 10.051], [1.843, 8.073, 8.557], [3.144, 2.26, 6.603], [9.48, 8.756, 11.344], [1.388, 6.0, 6.557], [6.142, 1.952, 10.83], [4.971, 0.527, 5.85], [2.182, 9.294, 12.522], [1.742, 9.541, 5.658], [8.25, 5.673, 11.169], [8.966, 5.626, 8.552], [9.736, 7.629, 10.215], [7.535, 5.83, 12.616], [0.643, 9.047, 8.015], [0.4, 2.81, 6.778], [0.307, 1.099, 10.359], [2.182, 4.626, 6.32], [4.319, 7.904, 11.658], [9.16, 2.536, 14.014], [7.006, 9.18, 5.605], [5.868, 2.868, 6.295], [1.496, 6.551, 8.089], [10.315, 5.756, 6.26], [2.729, 8.093, 11.558], [6.201, 8.098, 9.906], [8.16, 8.385, 6.439], [6.847, 0.544, 11.255], [7.995, 0.881, 12.344], [10.125, 0.452, 6.388], [8.85, 5.644, 6.928], [1.901, 1.577, 10.411], [0.329, 9.528, 6.478], [2.174, 8.352, 10.084], [4.987, 1.571, 8.354], [10.11, 2.088, 11.453], [2.144, 6.592, 11.976], [9.874, 1.693, 7.36], [10.321, 10.096, 10.833], [5.8, 9.947, 11.926], [2.157, 7.042, 5.58], [6.364, 7.024, 12.442], [6.028, 8.345, 11.498], [2.235, 4.067, 11.389], [10.284, 8.382, 12.775], [5.635, 9.435, 7.77], [4.702, 1.822, 6.762], [6.578, 3.609, 8.656], [3.113, 8.473, 7.633], [1.13, 5.241, 11.75], [10.468, 0.401, 13.481], [1.97, 3.516, 8.668], [2.547, 3.068, 10.11], [10.328, 1.296, 8.844], [8.047, 4.34, 6.464], [5.531, 2.615, 9.48], [7.188, 3.207, 7.186], [5.518, 9.542, 6.157], [3.556, 2.095, 22.732], [0.055, 0.625, 24.125], [0.285, 9.958, 20.306], [7.051, 2.095, 22.737], [5.3, 4.582, 24.502], [5.306, 7.024, 24.553], [2.171, 5.957, 19.905], [5.307, 9.832, 24.498], [8.541, 3.55, 20.778], [6.884, 3.825, 18.586], [8.902, 9.043, 20.784], [1.768, 7.524, 18.758], [9.045, 5.363, 16.517], [8.672, 2.493, 18.87], [0.052, 4.623, 22.545], [0.05, 7.346, 22.74], [0.06, 9.874, 22.541], [6.793, 8.948, 18.652], [1.808, 9.829, 24.496], [3.884, 6.245, 16.125], [3.553, 4.624, 22.546], [3.527, 4.563, 20.406], [0.053, 2.098, 22.739], [6.791, 4.701, 20.48], [1.752, 8.524, 20.792], [3.553, 7.344, 22.742], [8.801, 4.582, 24.5], [0.952, 9.356, 18.408], [7.058, 7.342, 22.734], [7.128, 9.863, 20.384], [5.108, 3.695, 17.618], [6.485, 6.992, 17.024], [1.807, 1.771, 24.548], [3.556, 0.625, 24.123], [6.018, 0.249, 17.494], [8.799, 7.027, 24.56], [7.56, 6.356, 19.494], [4.418, 5.748, 18.086], [7.293, 0.979, 19.272], [3.559, 9.869, 22.542], [7.054, 5.876, 24.129], [8.802, 3.212, 23.027], [4.634, 0.396, 19.138], [3.476, 3.366, 18.697], [3.704, 8.375, 18.86], [2.643, 5.4, 14.873], [7.052, 0.627, 24.128], [8.803, 8.462, 23.025], [5.398, 8.768, 20.875], [1.801, 4.579, 24.501], [8.807, 9.835, 24.493], [5.266, 3.439, 20.907], [8.485, 6.858, 17.618], [1.803, 8.46, 23.024], [1.977, 0.596, 20.397], [1.867, 3.482, 20.899], [4.806, 9.62, 16.375], [5.301, 1.776, 24.555], [5.302, 3.215, 23.027], [5.306, 8.46, 23.026], [1.797, 7.021, 24.554], [7.054, 9.872, 22.544], [0.049, 5.875, 24.13], [5.543, 7.275, 18.976], [10.326, 6.921, 18.589], [1.804, 3.213, 23.025], [3.55, 5.874, 24.132], [9.996, 0.937, 19.193], [8.801, 1.775, 24.554], [7.054, 4.62, 22.546], [3.588, 9.816, 20.355], [5.168, 5.994, 20.521], [4.719, 7.157, 14.621], [9.835, 0.169, 16.469], [5.116, 4.555, 15.8], [1.662, 1.046, 16.946], [6.603, 4.559, 13.005], [9.073, 8.151, 16.218], [8.682, 2.24, 16.936], [6.794, 8.374, 15.001], [2.68, 9.705, 16.633], [1.158, 9.165, 14.945], [4.301, 5.371, 13.055], [7.933, 8.778, 11.738], [2.265, 7.363, 16.799], [7.452, 10.354, 16.138], [1.619, 2.166, 18.868], [10.394, 5.223, 20.292], [7.676, 3.751, 15.32], [5.629, 2.037, 16.744], [10.416, 3.53, 18.727], [0.234, 6.48, 14.96]]}, "structure_after_r2SCAN": {"cell_angstrom": [10.5, 10.5, 30.0], "elements": "Si O O O O Si Si O O O Si O Si O O Si Si O Si Si O O O O O O O Si O O Si O O O O O O O Si O Si Si O O Si O Si O O O O Si O O O O Si O O O Si O O Si O O Si O O Si Si Si O Hf Hf O O O O O O O O Hf O Hf O O O O O Hf O Hf O Hf O O O O O Hf Hf O O Hf Hf O O O O O Hf Hf O O O O Hf Hf O O O O Hf Hf O O O O Hf Hf O O Hf Hf O Hf Hf O O O Hf O O Ac O O O O O Ac Gd O Ac O O O Gd Ac Ac O O Ac", "tags": "00000101101101110010101010110010110000110110010101101101111000011010010022122212111111222121212112212111221211122211112212211211122222211221221111111111111111111111", "positions_angstrom": [[2.89, 8.423, 6.016], [7.888, 6.806, 6.364], [8.286, 2.009, 7.342], [9.665, 8.575, 5.868], [4.387, 8.602, 5.44], [9.432, 1.556, 12.806], [6.776, 9.222, 8.897], [4.172, 3.298, 10.064], [0.358, 5.075, 13.097], [8.072, 8.752, 8.033], [0.91, 9.533, 13.354], [0.293, 5.304, 10.403], [1.938, 3.24, 7.083], [7.259, 0.002, 9.754], [8.382, 6.296, 13.908], [9.412, 6.057, 10.042], [1.843, 8.073, 8.557], [3.144, 2.26, 6.603], [9.525, 8.758, 11.327], [1.388, 6.0, 6.557], [6.132, 1.926, 10.825], [4.971, 0.527, 5.85], [2.263, 9.317, 12.464], [1.742, 9.541, 5.658], [8.302, 5.661, 11.146], [8.966, 5.626, 8.552], [9.774, 7.634, 10.187], [7.586, 5.83, 12.59], [0.643, 9.047, 8.015], [0.4, 2.81, 6.778], [0.308, 1.114, 10.36], [2.182, 4.626, 6.32], [4.348, 7.886, 11.595], [9.187, 2.425, 14.094], [7.006, 9.18, 5.605], [5.868, 2.868, 6.295], [1.496, 6.551, 8.089], [10.315, 5.756, 6.26], [2.764, 8.068, 11.543], [6.232, 8.074, 9.88], [8.16, 8.385, 6.439], [6.863, 0.525, 11.254], [8.012, 0.892, 12.323], [10.125, 0.452, 6.388], [8.85, 5.644, 6.928], [1.904, 1.583, 10.412], [0.329, 9.528, 6.478], [2.177, 8.324, 10.075], [4.987, 1.571, 8.354], [10.092, 2.127, 11.424], [2.178, 6.584, 11.983], [9.874, 1.693, 7.36], [10.335, 10.108, 10.797], [5.832, 9.91, 11.914], [2.157, 7.042, 5.58], [6.388, 6.977, 12.369], [6.014, 8.301, 11.468], [2.25, 4.064, 11.394], [10.375, 8.4, 12.731], [5.635, 9.435, 7.77], [4.702, 1.822, 6.762], [6.578, 3.609, 8.656], [3.113, 8.473, 7.633], [1.151, 5.246, 11.765], [10.539, 0.421, 13.364], [1.97, 3.516, 8.668], [2.55, 3.075, 10.117], [10.328, 1.296, 8.844], [8.047, 4.34, 6.464], [5.534, 2.612, 9.486], [7.188, 3.207, 7.186], [5.518, 9.542, 6.157], [3.596, 2.307, 22.596], [0.095, 0.837, 23.989], [0.295, 10.05, 20.213], [7.091, 2.307, 22.6], [5.34, 4.794, 24.365], [5.346, 7.236, 24.416], [2.224, 6.078, 19.717], [5.347, 10.044, 24.362], [8.552, 3.671, 20.667], [6.896, 3.942, 18.478], [8.937, 9.124, 20.739], [1.821, 7.676, 18.65], [9.175, 5.566, 16.58], [8.638, 2.521, 18.818], [0.092, 4.835, 22.408], [0.09, 7.558, 22.603], [0.1, 10.086, 22.404], [6.805, 9.095, 18.563], [1.848, 10.041, 24.359], [3.958, 6.391, 16.048], [3.592, 4.836, 22.41], [3.578, 4.728, 20.268], [0.093, 2.31, 22.602], [6.837, 4.854, 20.342], [1.837, 8.661, 20.705], [3.593, 7.556, 22.606], [8.841, 4.794, 24.364], [1.261, 9.618, 18.392], [7.097, 7.554, 22.597], [7.204, 9.999, 20.272], [5.14, 3.796, 17.495], [6.56, 7.116, 16.938], [1.847, 1.983, 24.412], [3.596, 0.837, 23.987], [6.019, 0.346, 17.352], [8.839, 7.239, 24.423], [7.607, 6.49, 19.389], [4.514, 5.831, 17.985], [7.041, 1.139, 19.218], [3.599, 10.081, 22.405], [7.094, 6.088, 23.992], [8.842, 3.424, 22.891], [4.045, 0.48, 18.585], [3.527, 3.505, 18.6], [3.794, 8.385, 18.824], [2.698, 5.493, 14.886], [7.092, 0.839, 23.991], [8.843, 8.674, 22.888], [5.4, 9.125, 20.752], [1.841, 4.791, 24.364], [8.847, 10.047, 24.356], [5.305, 3.609, 20.795], [8.55, 7.109, 17.554], [1.842, 8.672, 22.888], [1.898, 0.736, 20.446], [1.938, 3.663, 20.786], [4.926, 9.627, 16.23], [5.341, 1.988, 24.418], [5.342, 3.427, 22.89], [5.346, 8.672, 22.889], [1.837, 7.233, 24.418], [7.094, 10.084, 22.407], [0.088, 6.087, 23.994], [5.602, 7.377, 18.841], [10.354, 7.254, 18.606], [1.844, 3.425, 22.888], [3.59, 6.086, 23.995], [9.77, 0.85, 19.124], [8.841, 1.987, 24.418], [7.094, 4.832, 22.409], [3.509, 9.94, 20.177], [5.226, 6.155, 20.416], [4.775, 7.205, 14.498], [9.869, 0.447, 16.138], [5.16, 4.663, 15.685], [1.628, 1.269, 16.688], [6.707, 4.526, 12.983], [9.125, 8.34, 16.118], [8.612, 2.361, 16.906], [6.828, 8.527, 14.856], [2.802, 9.946, 16.647], [1.245, 9.245, 14.89], [4.356, 5.29, 13.074], [7.985, 8.775, 11.738], [2.334, 7.492, 16.727], [7.442, 10.509, 16.058], [1.774, 2.156, 18.715], [10.467, 5.251, 20.082], [7.76, 3.96, 15.312], [5.592, 2.129, 16.626], [10.442, 3.419, 18.662], [0.326, 6.607, 14.95]]}, "run_times": ["melt and quench of 2 cells with the learned potential PET-MAD, 64 runs (164 atoms): 2,941 to 5,178 s each on 4 vCPUs (AMD EPYC, Intel Xeon).", "r²SCAN relaxation in VASP, 128 runs (164 atoms): 1,108 to 4,688 s each on 16 vCPUs (AMD EPYC, Intel Xeon).", "HSE06 single point in VASP, 4 runs (164 atoms): 1,620 to 2,258 s each on 16 vCPUs (AMD EPYC, Intel Xeon)."]}